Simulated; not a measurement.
{"material": "amorphous Hf₆₅Sc₃₅ oxide", "nominal_atomic_percent": {"Hf": 23.01, "O": 64.6, "Sc": 12.39}, "how_its_cells_were_made": "The learned potential PET-MAD-S 1.6 cooled 6 melts of about 98 atoms (starting temperature 4200 to 4500 K) at 93 to 290 K/ps, with its pressure corrected to DFT's, to 45% of their starting temperature, and then to 300 K in a few ps. VASP, in r²SCAN+rVV10 without spin, then relaxed each glass's atoms and volume at 0 K. Springs kept the hot anions from pairing. So fast a quench leaves more disorder than a real glass has, and the composition may really crystallise or unmix.", "cell": "Number 1 of 6. One cell's values scatter about the glass's.", "atoms_in_the_cell": {"Hf": 23, "O": 64, "Sc": 12}, "structure": {"method": "A learned potential's quench, last relaxed in r²SCAN+rVV10 by our DFT code.", "cubic_cell_side_angstrom": 10.652, "positions_angstrom": {"Hf": [[8.0, 7.45, 8.35], [7.76, 7.49, 1.29], [0.86, 3.45, 1.97], [1.62, 2.93, 5.87], [5.6, 5.32, 10.5], [0.01, 6.45, 9.63], [7.19, 2.0, 4.16], [2.48, 6.08, 0.83], [7.91, 3.52, 1.19], [8.91, 3.69, 7.59], [5.81, 9.67, 4.16], [8.58, 0.1, 1.75], [5.14, 9.61, 0.32], [6.03, 4.95, 5.99], [5.81, 2.58, 8.63], [9.42, 4.38, 4.39], [2.85, 9.36, 5.44], [8.12, 7.36, 4.74], [3.53, 1.87, 0.17], [6.57, 10.24, 7.25], [4.74, 7.19, 2.64], [0.03, 0.86, 3.95], [10.44, 9.66, 7.02]], "O": [[0.67, 5.21, 0.45], [2.42, 0.79, 9.46], [6.93, 0.24, 3.05], [2.76, 7.35, 2.29], [0.42, 3.07, 4.16], [7.58, 5.31, 4.48], [7.29, 5.53, 1.11], [1.83, 3.18, 7.88], [6.33, 0.74, 5.5], [4.46, 6.15, 6.86], [7.29, 9.49, 0.77], [1.8, 9.29, 7.19], [3.96, 2.09, 2.08], [7.38, 1.26, 8.25], [9.88, 9.94, 3.05], [2.18, 4.93, 6.01], [6.58, 3.09, 2.5], [9.72, 8.67, 5.33], [9.14, 7.51, 2.72], [8.39, 1.67, 0.5], [10.6, 0.8, 5.94], [6.67, 7.82, 3.28], [3.14, 2.88, 4.59], [2.62, 1.04, 6.39], [1.58, 9.95, 3.97], [9.57, 4.17, 2.29], [3.73, 6.08, 9.73], [8.86, 7.43, 10.24], [0.14, 0.09, 8.73], [7.05, 8.96, 5.61], [4.11, 0.12, 4.47], [4.58, 3.51, 7.13], [9.13, 5.37, 8.61], [6.94, 3.92, 7.48], [2.3, 4.61, 2.47], [4.52, 9.22, 6.85], [10.14, 7.62, 7.81], [4.8, 5.6, 4.13], [6.37, 8.82, 8.74], [9.65, 2.47, 8.91], [1.41, 5.9, 8.33], [8.99, 1.71, 3.14], [8.53, 9.62, 7.88], [1.7, 7.56, 5.23], [10.38, 4.27, 6.34], [8.41, 2.95, 5.48], [4.26, 3.51, 9.77], [7.44, 6.57, 6.57], [4.45, 5.34, 1.56], [10.05, 6.25, 4.73], [4.77, 9.38, 2.3], [6.33, 6.34, 8.98], [5.61, 7.49, 0.73], [1.27, 1.46, 2.47], [10.06, 10.27, 0.4], [4.96, 0.96, 7.69], [1.63, 2.77, 0.22], [5.26, 0.9, 10.31], [5.68, 3.24, 4.81], [4.22, 8.13, 4.5], [6.78, 3.64, 10.16], [2.97, 10.47, 0.91], [3.83, 9.03, 9.53], [1.28, 7.75, 10.58]], "Sc": [[4.35, 3.78, 3.15], [3.31, 6.32, 5.2], [3.13, 4.73, 8.09], [3.32, 10.48, 8.04], [8.93, 0.55, 9.41], [0.92, 2.06, 9.13], [1.28, 9.79, 10.46], [4.45, 1.82, 5.81], [4.73, 7.61, 8.38], [3.01, 0.39, 2.77], [0.19, 8.2, 3.74], [0.54, 6.23, 6.52]]}}, "density": {"method": "The volume that VASP's r²SCAN+rVV10 gave after the learned potential's quench.", "known_error": "It was 4% from the measured density (root mean square) in 45 oxide glasses and dense films.", "g_per_cm3": 7.79}, "thermal_conductivity": {"method": "Calculated by the harmonic theory of Allen and Feldman, in r²SCAN+rVV10 without spin, by our plane-wave PAW DFT code. That relaxed the cell's atoms again at its volume, to 0.003 eV/Å, and found its force constants by perturbation theory, at 500 eV and Γ. They were interpolated to 4×4×4 wavevectors, with the long-ranged forces of the Born charges. A mode's diffusivity sums its couplings to the others by the heat flux, and we gave that sum's delta function a Gaussian's standard deviation of 1.2 meV, which is four spacings of the lower half of the modes. The modes have Bose–Einstein statistics, and the structure is frozen at every temperature. Anharmonicity, the long free paths of sound waves, any electrons' heat and a film's interfaces are left out.", "known_error": "It usually reads low, and it failed its check on films. For about 55 bulk oxide glasses at room temperature, it gave a median 0.8 of the measured value, and 0.65 to 1.1 for eight in ten. About a quarter of those were measured as diffusivities, which we multiplied by our own heat capacities. For 19 oxide and nitride films the median was 0.8 too, but that range was 0.5 to 1.6, and it predicted the changes between one laboratory's films no better than assuming none. In–Zn and In–Ga–Zn oxides read 0.45 to 0.75, and no oxide of Hf or Zr could be checked. Other temperatures are nearly unchecked, and the cold values can be much lower still, as Si₃N₄'s was at 100 K.", "at_300_k_w_per_m_k": 0.898, "along_x_y_and_z_at_300_k_w_per_m_k": [0.889, 0.931, 0.875], "by_temperature_w_per_m_k": {"100 K": 0.413, "150 K": 0.592, "200 K": 0.729, "250 K": 0.828, "300 K": 0.898, "400 K": 0.986, "500 K": 1.03, "600 K": 1.06}}, "dielectric_response": {"method": "Perturbation theory in r²SCAN+rVV10 by our DFT code, on a shifted 2×2×2 mesh, with the ions' part from the harmonic modes at Γ. One soft mode can dominate that part in a cell.", "known_error": "These weren't themselves checked against measurements. In 356 oxide cells both constants were a median 2% above those of a method in VASP, whose static constant erred by about 25% against measured oxides. That one was 1.6 to 1.8 times too high for five of nine films with much La or Zr, and only 0.4 to 0.6 of the four highest measured constants, those of Nb₂O₅, SrTa₂O₆, LaLuO₃ and a bismuth borate.", "electronic_dielectric_constant": 4.37, "static_dielectric_constant": 18.8, "mean_born_charges_e": {"Hf": 4.92, "O": -2.48, "Sc": 3.8}}, "notes_on_the_results": {"remarks": ["1 of the 6 melts showed Bragg peaks at first, and ended amorphous only when cooled again, faster."]}, "run_times": ["r²SCAN+rVV10 relaxation, perturbation theory with a field and Allen–Feldman sums in our DFT code (99 atoms): 748 s on 16 vCPUs (AMD EPYC)."]}